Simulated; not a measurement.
{"conductor": "MoSi2 (C11b)", "boundary": "(112)[1-10] symmetric tilt boundary", "disorientation_deg": 60, "guest": "B as an interstitial", "series": ["The resistance that guests add to the (112)[1-10] symmetric tilt boundary of MoSi2 (C11b)", "The resistance that B adds to conductors' grain boundaries"], "method": "Landauer transmission at zero bias between two semi-infinite perfect crystals, from plane-wave PAW DFT in our DFT code, in r²SCAN, PBEsol and LAK (the meta-GGA of Lebeda, Aschebrock and Kümmel), all on one structure. The junction's potential comes from a slab of 108 atoms, with about 25 Å or more of each crystal, k-points that span 38 Å or more, a Gaussian smearing of 0.1 eV and no search for lower electronic states. The program then solved that slab again with Fermi–Dirac occupations at 300 K, on k-points that it chose for an error of 1% in the resistance (1024 inequivalent ones in r²SCAN, where the table of runs counts the first run's). Each crystal's potential comes from a bulk run of its own. The plane waves fade out smoothly around 450 eV in r²SCAN, 300 eV in PBEsol and 570 eV in LAK. The conductance per area, G, is averaged over the electrons' energies at 300 K, with the atoms at rest, and is summed over 1,906 inequivalent k-points in r²SCAN, which the program refined. With G₁ and G₂ the perfect crystals' ballistic conductances, the specific resistance is 1/G − (1/G₁ + 1/G₂)/2, a formula that takes the arriving electrons' directions to be randomised. 1 fΩ m² is 10⁻¹⁵ Ω m². Those sizes and methods are of the cell with 4.89 guests per nm². The clean boundary has the same cutoffs, in its own repeat.", "structure_found_by": "The clean boundary is flat, ordered and at 0 K. 1,605 trials on interatomic potentials, ranked by the learned potential PET-MAD, proposed its forms, at the crystal's own composition. r²SCAN relaxed the best in a periodic bicrystal, whose boundaries are about 14 Å apart, and this is the lowest that ended soundly, or the simplest that ties with it. It was then set between two perfect crystals at r²SCAN's lattice, which were held at the offset of that bicrystal's grains, and r²SCAN relaxed the 21 Å between them again, in a slab with about 7 Å or more of each. At 1.22 guests per nm², a learned potential proposed the guest's sites, r²SCAN relaxed 5 of them, and the lowest sound one was taken. Each denser cell starts from that site in a smaller repeat, with no new search, so it needn't be the lowest form at its coverage, and whether it would form wasn't calculated. Every cell was relaxed as a bicrystal with guests at one of its two boundaries, whose grains could part and slide, and then between perfect crystals as the clean one was. The guests are an ordered array, and not a random one. The dilute guest had no moment over 0.1 μB, so no cell has spin.", "tests": "On 15 ordered grain boundaries in 11 conductors, 25 Å of each crystal in the slab changed the resistance by at most 0.5%. Relaxing a region about 10 Å thicker around each of those boundaries changed its resistance by at most 2%. As a second code, SIESTA with TBtrans repeated 200 of our smaller ordered boundaries in PBEsol, on the same structures and by the same formula. Of those, 95 had a guest, and 183 were drawn at random. It gave no result on 2 more. Our DFT code's whole resistance differed from SIESTA's by a median 1.3%, and by at most 20%. In seven null tests, in which the guest was the host's own atom in a shaken supercell, the resistance came within 1.5% of the clean boundary's, and our margin for a real change is twice that. Without the refined run, what the guests add in the main method moved by a median 0.2% of the clean boundary's resistance, and by at most 3%, in 51 cells of 19 cases. A null test at copper's coherent twin was then 3.6% off, so without that run the margin is 7% at a boundary that reflects under a tenth. None of those 51 cells was of this crystal.", "lab_check": "We found no usable measurement of what a known amount of an impurity adds to a boundary's resistance. On elemental metals' clean boundaries this method missed its lab check, as in earlier studies, since real polycrystals resisted up to several times as much.", "the_dilute_site": {"about": "In r²SCAN, PBEsol and RPBE, on r²SCAN's structures, scaled to each method's lattice, at a fixed length and at 0 K. A negative energy favours the boundary over the guest's lowest such site in the bulk. That form was also relaxed in a larger cell, of 432 sites, and these energies count from there. In 20 tests, twice the area moved such an energy by about 0.04 eV on average (3 to 6% of the mean size), and by 0.2 eV at most. The lab check above isn't of these energies.", "sort": "an added atom", "distance_from_the_boundary's_plane_A": 0.0, "segregation_energy_eV": {"r²SCAN": -1.34, "PBEsol": -1.48, "RPBE": -1.37}}, "by_coverage": [{"guests_per_nm2": 1.22, "guests'_spacing_along_their_rows_and_between_those_A": [9.1, 9.1], "doubts": ["Some of these results are doubtful; see the notes after them."], "results": {"r²SCAN": {"specific_resistance_fOhm_m2": 13.9, "conductance_per_fOhm_m2": 0.04628, "perfect_crystal's_ballistic_conductance_per_fOhm_m2": 0.13, "percent_of_channels_reflected": 64.4, "program's_estimate_of_the_k_sum's_error_in_the_conductance_percent": 1.0}, "PBEsol": {"specific_resistance_fOhm_m2": 12.7, "conductance_per_fOhm_m2": 0.0509, "perfect_crystal's_ballistic_conductance_per_fOhm_m2": 0.144, "percent_of_channels_reflected": 64.7, "program's_estimate_of_the_k_sum's_error_in_the_conductance_percent": 0.9}, "LAK": {"specific_resistance_fOhm_m2": 14.9, "conductance_per_fOhm_m2": 0.04261, "perfect_crystal's_ballistic_conductance_per_fOhm_m2": 0.116, "percent_of_channels_reflected": 63.3, "program's_estimate_of_the_k_sum's_error_in_the_conductance_percent": 0.9}}, "clean_boundary's_specific_resistance_fOhm_m2": {"r²SCAN": 14.8, "PBEsol": 13.7, "LAK": 16.4}, "added_resistance_fOhm_m2": {"r²SCAN": -0.9, "PBEsol": -1.0, "LAK": -1.5}, "added_as_percent_of_the_clean": {"r²SCAN": -6, "PBEsol": -7, "LAK": -9}, "agreement": "All 3 methods with a value have it lower the resistance, by 6% to 9%.", "in_r²SCAN": {"guest's_neighbours_within_1.25_times_its_shortest_bonds_A": {"Mo": [2.17, 2.17, 2.28, 2.28], "Si": [2.23, 2.23]}, "widening_over_the_clean_boundary_A": 0.03, "grains'_slide_from_the_start_A": 0.0, "largest_change_in_a_distance_under_3.5_A_from_the_start_A": 0.01, "guest's_Bader_charge_e": "left out, as the program doubted its basins"}, "notes_on_the_results": {"doubts": ["In r²SCAN and PBEsol and LAK this cell or the clean one lacks the second, refined self-consistent run, so their difference is less sure.", "That matters more in this crystal. ", "In the transmission's longer slab r²SCAN leaves a force of 0.11 eV/Å on a relaxed atom.", "In r²SCAN, PBEsol and LAK: a crystal has few channels. "]}}, {"guests_per_nm2": 2.44, "guests'_spacing_along_their_rows_and_between_those_A": [6.4, 6.4], "doubts": ["Some of these results are doubtful; see the notes after them."], "results": {"r²SCAN": {"specific_resistance_fOhm_m2": 12.1, "conductance_per_fOhm_m2": 0.05065, "perfect_crystal's_ballistic_conductance_per_fOhm_m2": 0.13, "percent_of_channels_reflected": 61.1, "program's_estimate_of_the_k_sum's_error_in_the_conductance_percent": 0.8}, "PBEsol": {"specific_resistance_fOhm_m2": 10.5, "conductance_per_fOhm_m2": 0.05749, "perfect_crystal's_ballistic_conductance_per_fOhm_m2": 0.145, "percent_of_channels_reflected": 60.2, "program's_estimate_of_the_k_sum's_error_in_the_conductance_percent": 0.9}, "LAK": {"specific_resistance_fOhm_m2": 14.2, "conductance_per_fOhm_m2": 0.04392, "perfect_crystal's_ballistic_conductance_per_fOhm_m2": 0.116, "percent_of_channels_reflected": 62.3, "program's_estimate_of_the_k_sum's_error_in_the_conductance_percent": 0.9}}, "clean_boundary's_specific_resistance_fOhm_m2": {"r²SCAN": 14.8, "PBEsol": 13.7, "LAK": 16.4}, "added_resistance_fOhm_m2": {"r²SCAN": -2.8, "PBEsol": -3.2, "LAK": -2.2}, "added_as_percent_of_the_clean": {"r²SCAN": -19, "PBEsol": -24, "LAK": -13}, "agreement": "All 3 methods with a value have it lower the resistance, by 13% to 24%.", "in_r²SCAN": {"guest's_neighbours_within_1.25_times_its_shortest_bonds_A": {"Mo": [2.19, 2.19, 2.31, 2.31], "Si": [2.26, 2.26]}, "widening_over_the_clean_boundary_A": 0.07, "grains'_slide_from_the_start_A": 0.01, "largest_change_in_a_distance_under_3.5_A_from_the_start_A": 0.07, "guest's_Bader_charge_e": "left out, as the program doubted its basins"}, "notes_on_the_results": {"doubts": ["In r²SCAN and PBEsol and LAK this cell or the clean one lacks the second, refined self-consistent run, so their difference is less sure.", "That matters more in this crystal. ", "In the transmission's longer slab r²SCAN leaves a force of 0.12 eV/Å on a relaxed atom.", "In r²SCAN, PBEsol and LAK: a crystal has few channels. "]}}, {"guests_per_nm2": 4.89, "guests'_spacing_along_their_rows_and_between_those_A": [4.5, 4.5], "doubts": ["Some of these results are doubtful; see the notes after them."], "results": {"r²SCAN": {"specific_resistance_fOhm_m2": 12.7, "conductance_per_fOhm_m2": 0.04903, "perfect_crystal's_ballistic_conductance_per_fOhm_m2": 0.13, "percent_of_channels_reflected": 62.4, "program's_estimate_of_the_k_sum's_error_in_the_conductance_percent": 0.6}, "PBEsol": {"specific_resistance_fOhm_m2": 10.4, "conductance_per_fOhm_m2": 0.05778, "perfect_crystal's_ballistic_conductance_per_fOhm_m2": 0.145, "percent_of_channels_reflected": 60.1, "program's_estimate_of_the_k_sum's_error_in_the_conductance_percent": 0.4}, "LAK": {"specific_resistance_fOhm_m2": 15.6, "conductance_per_fOhm_m2": 0.04142, "perfect_crystal's_ballistic_conductance_per_fOhm_m2": 0.117, "percent_of_channels_reflected": 64.5, "program's_estimate_of_the_k_sum's_error_in_the_conductance_percent": 0.7}}, "clean_boundary's_specific_resistance_fOhm_m2": {"r²SCAN": 14.8, "PBEsol": 13.6, "LAK": 16.3}, "added_resistance_fOhm_m2": {"r²SCAN": -2.0, "PBEsol": -3.2, "LAK": -0.8}, "added_as_percent_of_the_clean": {"r²SCAN": -14, "PBEsol": -23, "LAK": -5}, "agreement": "All 3 methods with a value have it lower the resistance, by 5% to 23%.", "in_r²SCAN": {"guest's_neighbours_within_1.25_times_its_shortest_bonds_A": {"Mo": [2.21, 2.21, 2.4, 2.4], "Si": [2.22, 2.22]}, "widening_over_the_clean_boundary_A": 0.11, "grains'_slide_from_the_start_A": 0.0, "largest_change_in_a_distance_under_3.5_A_from_the_start_A": 0.08, "guest's_Bader_charge_e": "left out, as the program doubted its basins"}, "notes_on_the_results": {"doubts": ["The methods differ by more than twofold on what the guest adds, so its size is unsettled.", "In the transmission's longer slab r²SCAN leaves a force of 0.13 eV/Å on a relaxed atom.", "In r²SCAN, PBEsol and LAK: a crystal has few channels. "]}}], "the_boundary": {"about": "In r²SCAN, for the clean boundary in the periodic bicrystal. A bond joins unlike atoms within 3.28 Å. An atom is disturbed if its neighbours lie, as a root mean square, over a tenth of the shortest bond from their places in either grain.", "lattice_constants_A": [3.202, 3.202, 7.818], "energy_J_m2": 1.623, "excess_volume_A3_per_A2": 0.39, "repeat's_area_A2": 20.5, "the_boundary's_plane_is": "a mirror", "disturbed_atoms_per_nm2": 34.2, "net_bonds_missing_per_nm2": 9.8, "shortest_distances_A": {"bicrystal": {"Mo–Mo": 3.16, "Mo–Si": 2.44, "Si–Si": 2.26}, "bulk": {"Mo–Mo": 3.2, "Mo–Si": 2.6, "Si–Si": 2.58}}}, "structure_at_4.89_guests_per_nm2": {"guest's_place_among_the_atoms_between_counted_from_0": 16, "repeat_in_the_plane_A": [[4.528, 0.0, 0.0], [0.0, 4.5174, 0.0]], "lower_crystal": {"fills_the_heights_below_A": 3.792, "vectors_A": [[0.0, 4.5174, 0.0], [-4.528, 0.0, 0.0], [2.264, 1.1347, 1.9591]], "atoms_A": [["Mo", 3.394, 3.954, 6.073], ["Si", 3.394, 1.686, 7.387], ["Si", 3.394, -0.543, 8.678]]}, "atoms_between_A": [["Mo", 1.13, 2.82, 4.127], ["Si", 3.394, 1.702, 4.747], ["Si", 1.13, 0.549, 5.42], ["Mo", 3.393, 3.957, 6.093], ["Si", 1.129, 2.837, 6.708], ["Si", 3.393, 1.686, 7.386], ["Mo", 1.128, 0.575, 8.042], ["Si", 3.392, 3.975, 8.685], ["Si", 1.128, 2.818, 9.32], ["Mo", 3.391, 1.714, 10.039], ["Si", 1.127, 0.569, 10.57], ["Si", 3.391, 3.964, 11.349], ["Mo", 1.127, 2.838, 11.976], ["Si", 3.39, 1.717, 12.733], ["Si", 1.126, 0.579, 13.04], ["Mo", 3.39, 3.968, 14.152], ["B", 1.126, 3.172, 14.156], ["Si", 1.127, 0.578, 15.272], ["Si", 3.39, 1.717, 15.578], ["Mo", 1.127, 2.837, 16.336], ["Si", 3.391, 3.964, 16.963], ["Si", 1.127, 0.568, 17.742], ["Mo", 3.391, 1.713, 18.272], ["Si", 1.128, 2.817, 18.992], ["Si", 3.392, 3.975, 19.627], ["Mo", 1.129, 0.575, 20.27], ["Si", 3.394, 1.685, 20.926], ["Si", 1.131, 2.837, 21.604], ["Mo", 3.395, 3.957, 22.218], ["Si", 1.132, 0.548, 22.892], ["Si", 3.397, 1.702, 23.565], ["Mo", 1.133, 2.819, 24.185]], "upper_crystal": {"fills_the_heights_above_A": 24.52, "vectors_A": [[0.0, -4.5174, 0.0], [4.528, 0.0, 0.0], [-2.264, -1.1347, 1.9591]], "atoms_A": [["Mo", 3.398, -2.812, 18.32], ["Si", 3.398, -0.543, 19.634], ["Si", 3.398, 1.685, 20.924]]}}, "run_times": ["r²SCAN relaxation between two leads, in our DFT code (53 atoms): 12 s on one H200.", "r²SCAN relaxation of a bicrystal and its third vector, in our DFT code, 2 runs (85 to 169 atoms): 38 to 471 s each on 32 vCPUs (AMD EPYC, Intel Xeon).", "r²SCAN relaxation of a bicrystal and its third vector, in our DFT code, 2 runs (84 to 168 atoms): 9 to 12 s each on one H200.", "r²SCAN relaxation between two leads, in our DFT code, 3 runs (54 to 213 atoms): 91 to 1,292 s each on 32 vCPUs (AMD EPYC, Intel Xeon).", "r²SCAN transmission in our DFT code, 2 runs (108 to 429 atoms): 1,144 to 1,453 s each on one H100.", "PBEsol transmission in our DFT code, 3 runs (107 to 429 atoms): 87 to 890 s each on one H100.", "LAK transmission in our DFT code, 2 runs (108 to 429 atoms): 1,757 to 2,755 s each on one H100.", "r²SCAN transmission in our DFT code, 2 runs (107 to 215 atoms): 742 to 3,934 s each on 32 vCPUs (AMD EPYC, Intel Xeon).", "PBEsol transmission in our DFT code, 2 runs (107 to 215 atoms): 229 to 5,791 s each on 32 vCPUs (AMD EPYC, AMD EPYC 9755).", "LAK transmission in our DFT code, 2 runs (107 to 215 atoms): 1,507 to 5,361 s each on 32 vCPUs (AMD EPYC, Intel Xeon).", "r²SCAN relaxation of a bicrystal and its third vector, in our DFT code, 2 runs (42 to 43 atoms): 14 to 38 s each on 16 vCPUs (AMD EPYC).", "r²SCAN transmission in our DFT code (107 atoms): 157 s on one H200.", "LAK transmission in our DFT code (107 atoms): 167 s on one H200."]}